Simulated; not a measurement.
{"property": "binding energies and charge levels of a defect pair", "host": "germanium", "formula": "Ge", "space_group": "Fd-3m", "defect": "S on a site of Ge next to an interstitial H", "symbol": "S_Ge–H_i", "method": "The defects' values and the gaps are calculated by DFT, and not measured. The main ones are the hybrid HSE06's, with r²SCAN's beside them where those were obtained. The program is the DFT code, a plane-wave PAW code, at 420 eV, with one mean-value k-point in each supercell. In every functional the cell is held at r²SCAN's lattice, and the host's sites and the distances between them are r²SCAN's. At each charge r²SCAN relaxed many starts in the small cell (sites, bonds made or broken, spins and random moves), and the best of those in the main cell. HSE06 then relaxed the best few at the charges that might be stable, with further starts where a carrier might settle on one atom. In the main cell the lowest states' energies add r²SCAN's change from that k-point to a 2×2×2 mesh. Charged cells have Kumagai and Oba's correction (Phys. Rev. B 89, 195205), by our own code, with the static permittivity. Band edges are the perfect crystal's in the same functional, a hybrid's from a coarse mesh plus r²SCAN's change to a fine one, and they aren't shifted to the measured gap. As a check of the size, r²SCAN's lowest structures were relaxed again in the large cell. There is no spin–orbit coupling, dispersion term or vibrational energy. Each run's spin is collinear and fixed. Open shells with no net spin were tried only on dangling bonds in a covalent crystal, or where some moments had turned over by themselves. Holes on separate anions were mostly tried only with parallel spins, so their net spin is undecided.", "known_error": "Against 60 measured levels of pairs, most of them in Si and none a deep one in an oxide, this method's HSE06 missed by 0.09 eV on average and by at most 0.42, so close levels or spins may be in the wrong order, and 14 of the 60 came out metastable or at or beyond a band's edge. Against 18 measured binding energies HSE06 missed by 0.21 eV on average and by at most 0.74, nearly always binding too strongly. Other functionals' values weren't checked against measurements. Levels in wide-gap oxides and nitrides are probably less sure, since they move with the share of exact exchange. The large cell moved about 95% of r²SCAN's levels and bindings by 0.09 eV or less, though it tends to move a layered host's further. Searching 61 defects again, with three times the random moves, found a lower state in HSE06 for 5 of them, by 0.2 to 0.5 eV, and at 7 of 183 stable charges.", "definitions": "The two parts are nearest neighbours of their kinds of site, and an interstitial lies beside its partner or on an atom beside it. A binding energy is the separate parts' energy less the pair's, so it's positive where they attract. At a fixed charge the parts share it in the cheapest way that their counted states allow, which may leave a hole (h⁺) or an electron (e⁻) to the crystal. At a given Fermi level each has its own stable charge, and electrons come and go at that level. A neutral defect is the lowest of its neutral state and its charged ones with their carriers given to the crystal, at the band's edge or self-trapped. Each charge has the lowest sites, shape and spin that were found for it, so a level may join states on unlike sites. Levels are thermodynamic. Stable charges, structures and unlabelled values are HSE06's. A level at or just beyond an edge is of a localised state, and may lie inside the real gap, above all where HSE06's is too narrow. Another functional's values are for the same charges, from its own valence band, and may lie outside its own gap. They're left out where no such state was obtained in it, or its lowest isn't counted. A state isn't counted if a carrier has over 30% of its weight spread on the far half of the atoms, so shallow, hydrogen-like levels are missing, and such a donor or acceptor shows as charged across the gap. Nor is one in which the host breaks down at an extreme charge, by joining its anions with more holes than the parts bring or by further atoms leaving their sites, though most that have a milder charge's shape do count, as do most pairs with v_O at +2. Such states weren't searched in full. A state's energy is its cell's less the perfect cell's, with its electrons exchanged at the valence band's top and no reservoir for its atoms. Its nearest atoms are in Å from its middle. An atom's moment is the spin in its share of the cell, which can be a neighbour's dangling bond's. A small v is a vacancy.", "notes_with_values_in_HSE06_unless_they_name_another_method": ["Some of these results are doubtful; see the notes after them."], "band_gap_eV": {"HSE06": 0.75, "r2SCAN": 0.35}, "binding_energies": {"at_fixed_charge": [{"reaction": "S_Ge(0) + H_i(+1) → S_Ge–H_i(+1)", "binding_eV": {"HSE06": 1.79, "r2SCAN": 1.65, "r2SCAN_in_the_large_cell": 1.83}}], "by_fermi_level_in_HSE06": [{"fermi_level": "the valence band's top", "reaction": "S_Ge(+2) + H_i(+1) + 2 e⁻ → S_Ge–H_i(+1)", "binding_eV": {"HSE06": 1.05}}, {"fermi_level": "mid-gap", "reaction": "S_Ge(+1) + H_i(+1) + e⁻ → S_Ge–H_i(+1)", "binding_eV": {"HSE06": 1.71}}, {"fermi_level": "the conduction band's bottom", "reaction": "S_Ge(0) + H_i(-1) → S_Ge–H_i(+1) + 2 e⁻", "binding_eV": {"HSE06": 1.19}}], "between_neutral_defects_in_HSE06": {"binding_eV": {"HSE06": 1.71}, "with_their_carriers_in_the_crystal": ["S_Ge–H_i(+1)"]}}, "stable_charges_in_HSE06": [1], "charge_transition_levels": [], "levels_at_or_just_beyond_an_edge_in_HSE06": [{"transition": "(+1/-1)", "above_valence_band_eV": {"HSE06": 0.74, "r2SCAN": 0.54, "r2SCAN_in_the_large_cell": 0.55}, "below_conduction_band_in_HSE06_eV": 0.01}], "parts_alone": {"S_Ge": {"stable_charges_in_HSE06": [2, 1, 0], "charge_transition_levels": [{"transition": "(+2/+1)", "above_valence_band_eV": {"HSE06": 0.29, "r2SCAN": 0.04, "r2SCAN_in_the_large_cell": 0.1}, "below_conduction_band_in_HSE06_eV": 0.46}, {"transition": "(+1/0)", "above_valence_band_eV": {"HSE06": 0.45, "r2SCAN": 0.27, "r2SCAN_in_the_large_cell": 0.4}, "below_conduction_band_in_HSE06_eV": 0.3}]}, "H_i": {"stable_charges_in_HSE06": [1, -1], "charge_transition_levels": [{"transition": "(+1/-1)", "above_valence_band_eV": {"HSE06": 0.45, "r2SCAN": 0.28, "r2SCAN_in_the_large_cell": 0.29}, "below_conduction_band_in_HSE06_eV": 0.3}], "levels_of_metastable_charges_between": [{"transition": "(+1/0)", "above_valence_band_eV": {"HSE06": 0.67}, "below_conduction_band_in_HSE06_eV": 0.08}, {"transition": "(0/-1)", "above_valence_band_eV": {"HSE06": 0.23}, "below_conduction_band_in_HSE06_eV": 0.52}]}}, "states": [{"method": "HSE06, with r²SCAN's change to the finer mesh in its energy", "charge": 1, "stable_for_fermi_levels_eV": [0.0, 0.74], "net_spin_μB": 0, "structure": "One H lies between the sites, with 1 Ge at 1.52 Å. One S lies between the sites, with 1 H at 2.21 Å and 3 Ge at 2.39 Å. A 4-fold site of Ge is empty, 1.21 Å from the H and 1.00 Å from the S. Those two atoms are 2.21 Å apart.", "energy_eV": {"HSE06": 3378.505}, "of_which_Kumagai_Oba_correction_eV": 0.057, "nearest_atoms": ["H -0.65 -0.65 -0.67", "S 0.62 0.61 0.62", "Ge -1.54 -1.54 -1.54", "Ge 1.56 -1.37 1.57", "Ge -1.37 1.56 1.57", "Ge 1.56 1.56 -1.36", "Ge -2.87 0.00 -2.86", "Ge 0.00 -2.87 -2.86", "Ge -2.86 -2.86 0.01", "Ge 2.96 0.07 2.96", "Ge 0.07 2.96 2.96", "Ge 2.96 2.96 0.07"], "next_state_found": {"method": "HSE06, with r²SCAN's change to the finer mesh in its energy", "higher_by_eV": {"HSE06": 0.06}, "net_spin_μB": 0, "structure": "One S lies on a 4-fold site of Ge, with 3 Ge at 2.42 Å. One H lies between the sites, with 1 Ge at 1.58 Å. Those two atoms are 4.96 Å apart."}}, {"method": "HSE06, with r²SCAN's change to the finer mesh in its energy", "charge": -1, "stable_for_fermi_levels_eV": null, "net_spin_μB": 0, "structure": "One S lies between the sites, with 2 Ge at 2.26 Å and 1 H at 2.48 Å. One H lies between the sites, with 1 Ge at 1.56 Å. A 4-fold site of Ge is empty, 1.36 Å from the S and 1.44 Å from the H. Those two atoms are 2.48 Å apart.", "energy_eV": {"HSE06": 3379.99}, "of_which_Kumagai_Oba_correction_eV": 0.081}], "search": {"charges_tried": [-3, -2, -1, 0, 1, 2, 3, 4, 5], "r2SCAN_relaxations_in_the_small_cell": 537, "r2SCAN_relaxations_in_the_main_cell": 48, "HSE06_relaxations": 8}, "host_crystal": {"lattice": "relaxed in r²SCAN", "primitive_cell_Å": ["0.0000 2.8377 -2.8377", "-2.8373 -2.8377 0.0000", "0.0000 2.8377 2.8377"], "atoms_Å": ["Ge -2.1280 0.7094 -2.1283", "Ge -0.7093 2.1283 2.1283"], "static_permittivity_in_r2SCAN_xx_yy_zz": [17.6, 17.6, 17.6], "supercells": {"small": {"atoms": 64, "nearest_image_Å": 11.3}, "main": {"atoms": 216, "nearest_image_Å": 17.0, "matrix": [[3, 6, 3], [3, 0, 3], [3, 0, -3]], "k_point": [0.23, -0.23, -0.25]}, "large": {"atoms": 440, "nearest_image_Å": 23.7}}}, "notes_on_the_results": {"notes_with_values_in_HSE06_unless_they_name_another_method": ["S_Ge–H_i(0) has a state whose carrier is too diffuse for this cell (31% of it is on the far half of the atoms), which isn't counted. As the cell gives it, it would be stable by up to 0.10 eV, so a level near that band may be missing."]}, "run_times": ["search of many r²SCAN relaxations, four at a time, in the small cell, 13 runs (64 to 65 atoms): 1,258 to 2,802 s each on 16 vCPUs (AMD EPYC).", "r²SCAN relaxation, in the main cell: 79 s on 32 vCPUs (AMD EPYC).", "r²SCAN relaxation, in the main cell, 48 runs: 6 to 34 s each on one H100.", "HSE06 band edges, in the primitive cell (2 atoms): 10 s on 32 vCPUs (AMD EPYC).", "r²SCAN band edges, in the primitive cell, 2 runs (2 atoms): 6 to 20 s each on 32 vCPUs (AMD EPYC).", "HSE06 relaxation, in the main cell, 9 runs: 16 to 42 s each on one H100.", "r²SCAN single point, in the main cell on 2×2×2 k-points: 239 s on 32 vCPUs (AMD EPYC).", "r²SCAN single point, in the main cell on 2×2×2 k-points, 16 runs: 10 to 20 s each on one H100.", "r²SCAN single point, in the main cell, 4 runs: 5 to 7 s each on one H100.", "r²SCAN relaxation, in the large cell, 4 runs: 14 to 39 s each on one H100."]}